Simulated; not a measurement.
{"formula": "SbN2F5", "space_group": "Immm", "property": "surface energy and band edges", "of": {"face": "(0 1 1)", "terminations": ["N, with N at 0.83 Å beneath it as cut", "F, with F at 1.71 Å and SbF at 1.85 Å beneath it as cut"]}, "method": {"name": "r²SCAN+rVV10 on a slab, with HSE06 for the band edges that are marked so", "program": "dft", "known_error": "In our tests on ten faces, ionisation energies were on average 0.4 eV off in HSE06 and 0.8 in r²SCAN, and up to 1.1 and 1.7 too low (MgO), and seven faces' affinities 0.3 and 0.4 eV off on average, and up to 0.9 and 1.2; the surface energy is untested."}, "notes": ["Layers, chains or molecules can stay where the learned potential left them, with forces under the limit, so the outer atoms' moves are unsure.", "The cut breaks no bond between nearest neighbours.", "The slab's two sides differ, so its energy and stress are their means, and any pair of numbers is in the order of the terminations.", "The slab is bare and stoichiometric. A learned potential (PET-OMat) chose its cut and starting positions, from which r²SCAN+rVV10 relaxed it, with its middle held. A reconstruction may have been missed.", "The values leave out spin–orbit coupling.", "The remaining notes are on the crystal's structure and ground state.", "The gap of a halide in r²SCAN+rVV10 is typically 25 to 35% too narrow, by our tests."], "caution": "The crystal's structure or ground state is in some doubt; see the notes after the results.", "values": {"mean_surface_energy_J_per_m2": 0.085, "ionisation_energy_eV": [10.81, 10.91], "electron_affinity_eV": [5.65, 5.76], "ionisation_energy_hse06_eV": [11.89, 11.99], "electron_affinity_hse06_eV": [5.39, 5.49], "mean_tensile_surface_stress_averaged_over_directions_N_per_m": 0.0, "outer_atoms_move_out_from_slab_middle_A": [{"N": 0.11}, {"F": 0.03}]}, "structure": {"cell": {"a": 4.052, "b": 7.412, "c": 8.667}, "sites": [["Sb", "2a", 0, 0, 0], ["N", "4h", 0, 0.0738, 0.5], ["F", "2b", 0, 0.5, 0.5], ["F", "8l", 0, 0.1759, 0.1521]], "relaxed_in": "r²SCAN+rVV10", "starting_structure": "a calculated one from the Alexandria database", "slab": {"atoms": 32, "thickness_A": 22.5, "surface_cell": {"a": 4.05, "b": 6.05, "gamma": 70.4}}}, "ground_state": {"method": "r²SCAN+rVV10", "program": "dft", "energy_above_hull_meV_per_atom": 21, "magnetic_order": "none"}, "notes_on_the_results": {"notes": ["The remaining notes are on the crystal's structure and ground state.", "The crystal's relaxation began in space group C2/m with 8 atoms in the primitive cell, and ended within 0.03 Å of the higher symmetry of space group Immm.", "Learned potentials relaxed some other structures of this formula and put them higher, and DFT didn't calculate them, so one may still be lower."]}, "run_times": {"this_property": ["The learned potential PET-OMat, first guess at the structure, which DFT may not use (8 atoms): 8 s on 4 vCPUs (AMD EPYC).", "The learned potential PET-OMat, screening and relaxations of candidate slabs, 3 runs (at most 128 atoms): from 1.8 min (1 face) to 7.0 min (12 faces) on 16 vCPUs, summing to 11 min.", "r²SCAN+rVV10 relaxation in a fixed cell, 6 runs (cell with vacuum): from 7 s (24 atoms, 12 k-points, 7 steps) to 23 s (40 atoms, 8 k-points, 2 steps) on 16 vCPUs, summing to 84 s.", "r²SCAN+rVV10 single point, 8 runs: from 6 s (8 atoms, 5×5×5 k-mesh) to 23 s (24 atoms, 9 k-points, cell with vacuum) on 4 vCPUs (Intel Xeon), summing to 2.0 min.", "r²SCAN+rVV10 single point, 5 runs (cell with vacuum): from 5 s (40 atoms, 15 k-points) to 25 s (32 atoms, 25 k-points) on 16 vCPUs, summing to 70 s.", "r²SCAN+rVV10 single point with band energies, 3 runs (cell with vacuum): from 26 s to 53 s (both of those: 40 atoms, 15 k-points, bands at 26 k-points) on 16 vCPUs (Intel Xeon), summing to 2.0 min.", "r²SCAN+rVV10 single point with band energies, 2 runs (8 atoms, bands at 1 k-point): 5 s (45 k-points) and 5 s (75 k-points) on 4 vCPUs (Intel Xeon).", "HSE06 single point with band energies (8 atoms, 45 k-points, bands at 1 k-point): 3 s on 16 vCPUs (AMD EPYC).", "HSE06 single point, 3 runs (24 atoms, cell with vacuum): from 29 s (6 k-points) to 44 s (9 k-points) on 16 vCPUs (Intel Xeon), summing to 1.9 min.", "Together these used 4.8 vCPU-hours.", "These runs were for 3 cuts of its faces together."]}}